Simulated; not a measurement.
{"formula": "Cd3ZnSe4", "space_group": "P-43m", "property": "vacancy", "of": {"defect": "Cd vacancy", "charge": 0}, "method": {"name": "r²SCAN+rVV10 supercell, relaxed in a fixed cell", "program": "dft", "known_error": "In 25 pure metals the vacancy's energy was 0.3 eV from the measured one on average and up to 1.1 eV off, and five vacancies other than O's in compounds with a gap were 0.2 to 1.1 eV too low; no alloy or metallic compound was checked, and of magnetic compounds only two oxides, whose O vacancies were 0.3 and 0.9 eV too high."}, "notes": ["It is in a supercell of 64 atoms that repeats every 12.0 Å.", "In the compound the chemical potential of Cd is at most its element's, and wherever it is lower, the vacancy costs less by as much.", "Only the neutral defect was calculated, though in a crystal with a gap a charged one may cost less.", "The remaining notes are on the crystal's structure and ground state.", "The gap in r²SCAN+rVV10 is typically 20 to 30% too narrow, by our tests."], "caution": "Some of these results are doubtful; see the notes after them.", "structure": {"cell": {"a": 5.984}, "sites": [["Cd", "3c", 0, 0.5, 0.5], ["Zn", "1a", 0, 0, 0], ["Se", "4e", 0.2376, 0.2376, 0.2376]], "relaxed_in": "r²SCAN+rVV10", "starting_structure": "a calculated one from the Materials Project"}, "values": {"formation_energy_with_its_atom_put_in_its_element_eV": 3.63, "the_same_with_no_atom_moved_eV": 4.0, "element_as": "hcp Cd (space group P6_3/mmc)", "change_of_net_moment_muB": 0.0}, "ground_state": {"method": "r²SCAN+rVV10", "program": "dft", "energy_above_hull_meV_per_atom": 9, "magnetic_order": "none"}, "notes_on_the_results": {"notes": ["The energy with no atom moved is rough, since it adds the gain by relaxing as found on the relaxation's coarser k-points.", "Relaxing moves the nearest atoms: 4 Se by 0.21 to 0.73 Å inwards. The only distance that shortens by 0.4 Å or more, to under 3.6 Å, is Se–Se, from 4.44 to 2.41 Å. Further out, 2 Zn move by 0.6 Å.", "The crystal's gap in r²SCAN+rVV10 is 1.17 eV, and the vacancy leaves no level deep in it, and no free electrons or holes.", "A learned potential (PET-OMat) gave DFT its first guess, and found no other low minimum by pushing the atoms around this vacancy. Two further starting structures for DFT had a new bond between two of the vacancy's anions. One of those gave the lowest form. Also relaxed: the same site from its first guess, 0.08 eV higher (its largest move is Se's 0.26 Å); the same site from a starting structure with bonded anions, 0.20 eV higher (its largest move is Se's 0.90 Å and its shortest new contact is Se–Se at 2.43 Å)."]}, "run_times": {"this_property": ["The learned potential PET-OMat, relaxations of a supercell with a vacancy (63 atoms, 1 defect position): 31 s on 16 vCPUs (AMD EPYC).", "r²SCAN+rVV10 relaxation in a fixed cell, 4 runs (63 atoms, 4 k-points): from 48 s to 68 s (both of those: 6 steps) on 16 vCPUs (AMD EPYC), summing to 3.6 min.", "r²SCAN+rVV10 relaxation in a fixed cell (64 atoms, 4 k-points, 6 steps): 9.3 min on 4 vCPUs (Intel Xeon).", "r²SCAN+rVV10 single point, 8 runs (63 atoms, spin-polarised): from 49 s (4 k-points) to 2.6 min (3×3×3 k-mesh) on 16 vCPUs (AMD EPYC), summing to 9.1 min.", "r²SCAN+rVV10 single point, 6 runs: from 4 s (8 atoms, 32 k-points) to 6.8 min (63 atoms, 3×3×3 k-mesh) on 4 vCPUs, summing to 16 min.", "Together these used 5.2 vCPU-hours.", "Its runs, timed or not, include those on the perfect crystal, but not any shared ones behind its element's energy."]}}